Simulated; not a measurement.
{"formula": "IrP3O9", "space_group": "P-1", "property": "surface energy and band edges", "of": {"face": "(0 1 -1)", "termination": "O, with P at 1.54 Å beneath it as cut"}, "method": {"name": "r²SCAN on a slab, with HSE06 for the band edges that are marked so", "program": "dft", "known_error": "In our tests on ten faces, ionisation energies were on average 0.4 eV off in HSE06 and 0.8 in r²SCAN, and up to 1.1 and 1.7 too low (MgO), and seven faces' affinities 0.3 and 0.4 eV off on average, and up to 0.9 and 1.2; the surface energy is untested."}, "notes": ["The cut parts groups that share a corner in the crystal, and leaves the bridging O on only one of them. Such a face may bond again in a way that wasn't found, and lie much lower.", "The band edges given are the crystal's own.", "Broken P–O bonds may be left dangling, and a face that rebonds can have a far lower energy and other band edges.", "The surface stress is rough: in our test on one face of a metal, it went from 0.8 to 1.9 N/m with the mesh and the thickness.", "The cut isn't flat, but goes round some atoms.", "The cut breaks 3.4 P–O (1.59 Å) bonds per nm², for the two new faces together.", "The slab is bare and stoichiometric. A learned potential (PET-OMat) chose its cut and starting positions, from which r²SCAN relaxed it, with its middle held. A reconstruction may have been missed.", "The remaining notes are on the crystal's structure and ground state.", "In our tests on compounds of Rh, Ir, Pd, Pt or Au with oxygen or a halogen, the gap in r²SCAN was typically 30 to 50% narrower than HSE06's, which may itself be too wide.", "With spin–orbit coupling a gap in r²SCAN is usually too narrow, so it needn't be nearer the real one than the gap without."], "caution": "Some of these results are doubtful; see the notes after them.", "structure": {"cell": {"a": 5.012, "b": 7.053, "c": 10.382, "alpha": 98.48, "beta": 92.13, "gamma": 92.15}, "sites": [["Ir", "1a", 0, 0, 0], ["Ir", "1g", 0, 0.5, 0.5], ["P", "2i", 0.2363, 0.3076, 0.2303], ["P", "2i", 0.4767, 0.0478, 0.8202], ["P", "2i", 0.4997, 0.3349, 0.6411], ["O", "2i", 0.0858, 0.2925, 0.3505], ["O", "2i", 0.0904, 0.2688, 0.1003], ["O", "2i", 0.1873, 0.0789, 0.8429], ["O", "2i", 0.2042, 0.3538, 0.6254], ["O", "2i", 0.3297, 0.8779, 0.0689], ["O", "2i", 0.3385, 0.6613, 0.4769], ["O", "2i", 0.3807, 0.5133, 0.2387], ["O", "2i", 0.452, 0.8608, 0.3062], ["O", "2i", 0.485, 0.1721, 0.2305]], "relaxed_in": "r²SCAN", "starting_structure": "a calculated one from the Materials Project", "slab": {"atoms": 78, "thickness_A": 18.6, "surface_cell": {"a": 5.01, "b": 11.66, "gamma": 86.8}}}, "values": {"surface_energy_J_per_m2": 1.06, "ionisation_energy_eV": 7.94, "electron_affinity_eV": 5.17, "ionisation_energy_hse06_eV": 8.79, "electron_affinity_hse06_eV": 4.55, "work_function_eV": 7.84, "gap_at_face_eV": 0.0, "tensile_surface_stress_averaged_over_directions_N_per_m": 0.3, "outer_atoms_move_out_from_slab_middle_A": {"O": -0.04}}, "ground_state": {"method": "r²SCAN", "program": "dft", "energy_above_hull_meV_per_atom": 0, "magnetic_order": "none"}, "notes_on_the_results": {"notes": ["The face has states of its own at the Fermi level. Moments or a larger reconstruction could open a gap and lower the energy.", "HSE06 was run on a mesh that is coarse for a slab with no gap, so its band edges are less sure.", "The values leave out spin–orbit coupling, which takes the crystal's gap from 2.77 to 2.62 eV, and can move both band edges.", "Another cut of this face gives 1.04 J/m²."]}, "run_times": {"this_property": ["The learned potential PET-OMat, first guess at the structure, which DFT may not use (26 atoms): 10 s on 4 vCPUs (Intel Xeon).", "The learned potential PET-OMat, screening and relaxations of candidate slabs, 4 runs: from 4.5 min (at most 128 atoms, 1 face) to 16 min (at most 128 atoms, 15 faces) on 16 vCPUs (AMD EPYC), summing to 35 min.", "r²SCAN relaxation in a fixed cell, 13 runs (cell with vacuum): from 23 s (52 atoms, 8 k-points, 6 steps) to 10 min (156 atoms, 9 k-points, 11 steps) on 16 vCPUs, summing to 39 min.", "r²SCAN single point, 19 runs: from 11 s (52 atoms, 45 k-points) to 6.0 min (156 atoms, 48 k-points, cell with vacuum) on 16 vCPUs, summing to 35 min.", "HSE06 single point with band energies (26 atoms, 30 k-points, bands at 6 k-points): 38 s on 16 vCPUs (AMD EPYC).", "r²SCAN single point with band energies, 2 runs (26 atoms, bands at 1 k-point): 7 s (24 k-points) and 8 s (30 k-points) on 4 vCPUs (AMD EPYC).", "r²SCAN single point with band energies, 3 runs (156 atoms, cell with vacuum): from 4.8 min (9 k-points, bands at 14 k-points) to 9.3 min (12 k-points, bands at 17 k-points) on 16 vCPUs, summing to 19 min.", "HSE06 single point, 5 runs (cell with vacuum): from 97 s (52 atoms, 8 k-points) to 6.6 min (104 atoms, 6 k-points) on 16 vCPUs, summing to 17 min.", "Together these used 39 vCPU-hours.", "These runs were for 5 cuts of its faces together."]}}